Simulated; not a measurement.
{"formula": "MnSc3N4", "space_group": "Cmmm", "property": "plasma frequency and Fermi velocity", "method": {"name": "r²SCAN", "program": "The DFT code and BoltzTraP2 26.3.1", "known_error": "In our tests on 28 metals, its plasma frequencies missed the measured ones by 13% in the median and were mostly too high, most of all in the magnets Fe and FeSn, at 1.7 and 2.6 times the measured."}, "notes": ["BoltzTraP2 interpolated the bands from 528 irreducible k-points. The sums over the Fermi surface are at 300 K, without spin–orbit coupling. The plasma frequency is Drude's, unscreened. All electrons are taken to have one mean free path λ, which isn't calculated. Correlations that make electrons heavier are left out.", "These are the figures of the magnetic order that is given, and can change much with that order.", "The remaining notes are on the crystal's structure and ground state.", "r²SCAN can give a metal moments that are too large, or that the real one lacks, and can choose the wrong order."], "caution": "Some of these results are doubtful; see the notes after them.", "values": {"plasma_frequency_eV": 1.39, "rms_fermi_velocity_1e5_m_per_s": 3.04, "resistivity_times_mean_free_path_1e-16_ohm_m2": 90.5, "lowest_plasma_frequency_eV": 0.28, "highest_plasma_frequency_eV": 1.69, "resistivity_times_mean_free_path_along_best_axis_1e-16_ohm_m2": 60.9, "resistivity_times_mean_free_path_along_worst_axis_1e-16_ohm_m2": 967}, "structure": {"cell": {"a": 6.325, "b": 8.639, "c": 3.192}, "sites": [["Mn", "2a", 0, 0, 0], ["Sc", "2b", 0.5, 0, 0], ["Sc", "4f", 0.25, 0.25, 0.5], ["N", "4h", 0.2549, 0, 0.5], ["N", "4i", 0, 0.2394, 0]], "relaxed_in": "r²SCAN", "starting_structure": "a calculated one from the Alexandria database"}, "ground_state": {"method": "r²SCAN", "program": "dft", "energy_above_hull_meV_per_atom": 70, "magnetic_order": "antiferromagnetic"}, "notes_on_the_results": {"notes": ["The plasma frequency is 1.69 eV along a, 1.68 along c and 0.28 along b, with a root mean square of 1.39. On their own k-mesh, these sums have 0.087 states per eV and atom at the Fermi level.", "The resistivity times λ is 60.9 × 10⁻¹⁶ Ω m² along a, 63.6 along c and 967 along b, with a harmonic mean of 90.5.", "In this method it has few carriers, whose number rests on a slight overlap of the bands, so these figures are only rough.", "The remaining notes are on the crystal's structure and ground state.", "The ground state's bands, in r²SCAN, touch or overlap only slightly, and that functional can close a real gap."]}, "run_times": {"this_property": ["r²SCAN single point with band energies, 5 runs (16 atoms, 480 k-points, spin-polarised): from 22 s (bands at 90 k-points) to 43 s (bands at 528 k-points) on 16 vCPUs (AMD EPYC), summing to 2.5 min.", "BoltzTraP2, band interpolation and Boltzmann transport, 3 runs (16 atoms, 8 bands): from 3 s (90 irreducible k-points) to 4 s (528 irreducible k-points) on 4 vCPUs (AMD EPYC), summing to 11 s.", "Together these used 41 vCPU-minutes."]}}